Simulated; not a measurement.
{"material": "amorphous SiO₂/largely crystalline HfO₂ with an oxide layer of 50% Ba and 50% Dy", "family": "dipole layers between amorphous silica and largely crystalline hafnia", "design": {"dopant": "Dy", "codopant": "Ba", "share": 50}, "added_cations_1e14_per_cm2": {"Ba": 3.63, "Dy": 3.63}, "method": "Learned potentials made this structure. NEP89 quenched the two films, and PET-MAD relaxed them, and then, with every mass set to 25 u, melted the middle of the stack at 5000 K, held it at 3200 K for 4.5 ps, cooled it to 1400 K in 9 ps and then to 100 K, and relaxed it. r²SCAN in our DFT code at 500 eV (PAW, Γ point, dipole correction) then relaxed it for up to 12 steps, towards 0.12 eV/Å. Atoms tagged 0 stayed where the potentials put them, and those tagged 2 moved as one body. The undoped stacks' and crystalline oxides' values were calculated beforehand in our DFT code, with the same PAW files. A threshold shift is the vacuum step of a blank, which is the same stack with a layer of HfO₂, less this stack's. The learned potential is poor for open 4f shells, so it melted Y in place of Dy, and only the DFT relaxation tells the two apart. There Dy is trivalent, with its 4f electrons held in the core, so their levels are left out of the gap.", "check_against_measurements": "This method missed its check: for six elements, differences between mean shifts were 0.32 V off, where 0.25 was allowed and predicting no change gives 0.44. That supports a large change's direction, and not its size. The other quantities are unchecked. No measured shift was compared for Ba. Measured with Dy alone, in other stacks: about −0.25 V from a 1 nm cap, of which an unknown share reached the interface (Van Elshocht et al., Journal of Vacuum Science and Technology B 27, 209, 2009).", "limits": "There is no silicon channel, gate metal or fixed charge, and the layer was put at the interface by hand. The potentials have no explicit long-range electrostatics. PET-MAD's energies favour large dipoles more than r²SCAN's do, so it probably exaggerates differences between layers. The slab's free faces can set its gap. The melt's height is fixed by an assumed volume for each oxide, which the added thickness mostly repeats.", "note": "This is one small glass. Its step scatters from glass to glass by 0.6 to 1.2 V, depending on the layer, so only the mean of many is a prediction. A state's shares are as our DFT code divides it among the atoms, and another division would give other shares.", "caution": "Some of these results are doubtful; see the notes after them.", "zero_of_the_shifts": "The blank only adds HfO₂ to HfO₂, which should shift nothing, yet its vacuum step lies 0.26 ± 0.05 V from that of the stack with no layer, for an unknown cause. So the zero of these shifts is unsure by about that much, and those from the blank were mostly more negative than the measured ones.", "threshold_shift_of_all_cells_V": {"mean": -0.98, "standard_error": 0.08, "cells": 128, "mean_from_the_stack_with_no_layer": -0.715}, "r2SCAN": {"vacuum_step_hafnia_less_silica_eV": -1.127, "slab_gap_eV": 4.428, "highest_filled_state_shares": {"O": 0.95, "Si": 0.01, "Hf": 0.02, "Ba": 0.01, "Dy": 0.01}, "lowest_empty_state_shares": {"O": 0.4, "Si": 0.0, "Hf": 0.6, "Ba": 0.0, "Dy": 0.0}, "threshold_shift_V": -0.768, "largest_force_left_eV_per_angstrom": 0.096, "dopants": {"Ba": {"effective_coordination_number": 6.54, "oxygen_bond_angstrom": 2.704, "share_of_its_oxygens_on_Si": 0.45, "share_of_its_oxygens_on_Hf": 0.64}, "Dy": {"effective_coordination_number": 5.34, "oxygen_bond_angstrom": 2.223, "share_of_its_oxygens_on_Si": 0.4, "share_of_its_oxygens_on_Hf": 0.7}}, "Si_O_Si_bridges": 43, "oxygens_on_one_Si": 10, "O_O_bonds": 0}, "structure_from_the_learned_potentials": {"cell_angstrom": [10.5, 10.5, 29.0], "elements": "O O O O Si Si O Si Si Si Si O O Si O O O O Si O O O Si O O O Si Si O Si Si Si Si O O O O Si O O O Si O Si O O O O Si O O O O O O Si Si O Si O O O O O Si O O O O Si O O Hf O O O O O O O O O O O O O O Hf O Hf O Hf O O Hf O O O O O Hf Hf O Hf O O O O O Hf O Hf Hf Hf O Hf O Hf O Hf O O O O O O Hf Hf Hf O Hf O O O Hf Hf Hf O O O O Hf Hf O O Ba Dy Ba Dy Dy O Ba O O O O O O Ba O O Dy", "tags": "111001101011111101001001001001000101011101111011100000110100111010100101112111121122211222112212121121212222222112221212121211122212112121121112111111111111111111", "positions_angstrom": [[1.286, 2.674, 9.471], [9.931, 7.941, 14.344], [0.419, 3.865, 13.625], [1.158, 9.436, 7.099], [10.282, 9.322, 7.905], [7.536, 6.169, 11.941], [2.822, 4.638, 13.306], [3.871, 9.848, 6.413], [0.13, 4.091, 15.296], [7.702, 5.45, 6.365], [3.86, 0.203, 9.322], [4.588, 6.689, 11.169], [1.312, 4.755, 11.069], [10.194, 7.499, 12.852], [4.445, 8.792, 12.72], [7.615, 4.618, 12.501], [6.388, 6.367, 6.166], [0.289, 0.834, 11.263], [8.786, 3.986, 8.758], [4.925, 8.612, 6.243], [10.216, 4.687, 8.992], [4.45, 1.598, 8.735], [5.206, 7.167, 6.926], [8.577, 10.106, 11.275], [5.641, 7.363, 8.491], [8.546, 9.056, 5.325], [4.894, 7.23, 12.736], [4.771, 2.083, 7.222], [7.656, 3.997, 5.63], [1.176, 4.297, 9.519], [1.164, 9.407, 5.487], [3.706, 4.853, 7.822], [9.131, 0.048, 5.728], [4.784, 5.014, 9.069], [3.899, 6.18, 6.886], [8.209, 3.48, 10.148], [9.299, 10.493, 7.358], [7.337, 3.304, 11.49], [6.526, 10.327, 12.721], [6.52, 6.992, 12.898], [9.624, 7.906, 7.445], [10.137, 9.864, 10.976], [4.285, 6.729, 14.156], [8.023, 0.438, 12.584], [4.85, 10.235, 10.544], [0.422, 7.996, 5.079], [2.443, 0.407, 10.045], [6.954, 6.121, 10.426], [5.463, 6.324, 9.784], [3.931, 3.467, 6.99], [6.352, 2.299, 7.089], [4.395, 0.877, 6.178], [0.125, 0.099, 5.022], [2.744, 9.601, 5.228], [8.991, 6.834, 11.99], [1.589, 1.616, 10.661], [9.46, 7.758, 5.809], [0.282, 8.778, 11.998], [7.792, 2.586, 6.436], [8.871, 6.288, 5.589], [5.787, 3.206, 11.204], [8.962, 0.299, 13.852], [0.929, 6.415, 12.953], [8.246, 1.367, 5.446], [4.992, 10.228, 12.197], [8.867, 2.793, 7.647], [2.24, 2.343, 11.905], [2.251, 5.004, 8.52], [7.91, 5.144, 7.97], [1.338, 4.856, 12.686], [3.472, 9.816, 8.001], [10.438, 9.377, 9.486], [1.807, 2.441, 17.579], [8.317, 0.649, 18.338], [1.46, 9.51, 23.976], [3.574, 6.022, 16.635], [6.746, 6.029, 16.447], [3.25, 3.86, 18.135], [6.014, 4.589, 18.912], [6.702, 6.011, 23.978], [5.868, 7.429, 18.689], [0.307, 2.647, 16.036], [1.774, 7.759, 22.159], [9.518, 9.514, 23.926], [9.514, 6.019, 23.933], [0.636, 1.076, 18.589], [8.664, 2.509, 20.243], [5.555, 0.762, 23.547], [4.305, 4.269, 21.966], [8.147, 6.015, 22.456], [5.544, 9.547, 20.098], [4.253, 7.976, 19.802], [4.304, 0.762, 21.96], [7.03, 4.264, 22.163], [7.351, 5.996, 18.394], [7.029, 0.763, 22.162], [3.405, 6.029, 20.086], [4.26, 6.022, 23.924], [8.368, 6.035, 20.276], [0.804, 7.777, 18.048], [5.558, 4.263, 23.55], [4.378, 0.827, 19.803], [7.028, 7.764, 22.165], [4.314, 4.057, 19.83], [1.778, 0.762, 22.158], [9.557, 0.763, 21.972], [9.516, 2.513, 23.927], [6.703, 9.514, 23.978], [1.775, 4.266, 22.153], [2.892, 9.511, 22.442], [4.261, 9.514, 23.915], [9.644, 0.616, 19.846], [1.775, 9.687, 18.278], [0.312, 0.761, 23.553], [9.556, 4.266, 21.973], [5.554, 7.763, 23.551], [0.736, 3.843, 18.649], [0.313, 4.262, 23.554], [0.382, 9.479, 19.888], [0.31, 7.76, 23.557], [3.017, 9.585, 20.264], [1.459, 6.008, 23.977], [8.358, 9.479, 20.322], [1.459, 2.515, 23.97], [0.415, 6.043, 19.975], [3.106, 2.45, 20.378], [7.101, 2.553, 18.602], [2.895, 6.013, 22.445], [8.145, 9.513, 22.454], [4.262, 2.514, 23.914], [9.742, 4.378, 19.853], [6.703, 2.513, 23.974], [5.856, 0.808, 18.348], [3.161, 0.864, 18.108], [8.147, 2.513, 22.453], [9.866, 7.756, 19.736], [2.894, 2.515, 22.44], [1.348, 5.059, 15.851], [8.49, 4.282, 18.29], [9.557, 7.76, 21.972], [6.79, 2.756, 16.664], [3.431, 4.539, 15.311], [6.942, 9.517, 18.649], [4.304, 7.762, 21.962], [4.216, 0.858, 13.04], [9.082, 9.577, 16.043], [4.213, 2.989, 12.55], [1.034, 1.118, 14.029], [1.889, 5.778, 18.27], [7.16, 4.296, 15.23], [5.645, 2.471, 20.089], [1.831, 7.714, 15.267], [6.432, 9.267, 16.678], [7.903, 2.043, 12.306], [1.358, 10.006, 16.337], [9.202, 4.742, 15.366], [3.474, 8.412, 17.958], [5.104, 3.741, 14.467], [5.012, 1.035, 15.926], [8.45, 7.852, 18.264], [2.906, 2.661, 15.76], [5.17, 7.489, 16.448]]}, "structure_after_r2SCAN": {"cell_angstrom": [10.5, 10.5, 29.0], "elements": "O O O O Si Si O Si Si Si Si O O Si O O O O Si O O O Si O O O Si Si O Si Si Si Si O O O O Si O O O Si O Si O O O O Si O O O O O O Si Si O Si O O O O O Si O O O O Si O O Hf O O O O O O O O O O O O O O Hf O Hf O Hf O O Hf O O O O O Hf Hf O Hf O O O O O Hf O Hf Hf Hf O Hf O Hf O Hf O O O O O O Hf Hf Hf O Hf O O O Hf Hf Hf O O O O Hf Hf O O Ba Dy Ba Dy Dy O Ba O O O O O O Ba O O Dy", "tags": "111001101011111101001001001001000101011101111011100000110100111010100101112111121122211222112212121121212222222112221212121211122212112121121112111111111111111111", "positions_angstrom": [[1.296, 2.654, 9.365], [9.853, 7.776, 14.211], [0.346, 3.902, 13.448], [1.158, 9.436, 7.099], [10.282, 9.322, 7.905], [7.556, 6.207, 11.827], [2.791, 4.659, 13.307], [3.871, 9.848, 6.413], [0.049, 4.056, 15.112], [7.702, 5.45, 6.365], [3.869, 0.2, 9.304], [4.598, 6.69, 11.083], [1.379, 4.732, 10.996], [10.179, 7.476, 12.706], [4.399, 8.821, 12.6], [7.564, 4.67, 12.45], [6.388, 6.367, 6.166], [0.234, 0.882, 11.144], [8.786, 3.986, 8.758], [4.925, 8.612, 6.243], [10.212, 4.685, 8.986], [4.45, 1.598, 8.735], [5.206, 7.167, 6.926], [8.494, 10.213, 11.127], [5.641, 7.363, 8.491], [8.546, 9.056, 5.325], [4.939, 7.288, 12.599], [4.771, 2.083, 7.222], [7.656, 3.997, 5.63], [1.177, 4.274, 9.471], [1.164, 9.407, 5.487], [3.706, 4.853, 7.822], [9.131, 0.048, 5.728], [4.804, 4.988, 9.031], [3.899, 6.18, 6.886], [8.219, 3.461, 10.146], [9.299, 10.493, 7.358], [7.263, 3.356, 11.435], [6.496, 10.308, 12.686], [6.581, 7.144, 12.71], [9.624, 7.906, 7.445], [10.063, 9.92, 10.92], [4.376, 6.754, 13.996], [7.96, 0.479, 12.483], [4.917, 10.206, 10.448], [0.422, 7.996, 5.079], [2.47, 0.398, 10.061], [6.967, 6.069, 10.332], [5.475, 6.296, 9.732], [3.931, 3.467, 6.99], [6.352, 2.299, 7.089], [4.395, 0.877, 6.178], [0.125, 0.099, 5.022], [2.744, 9.601, 5.228], [9.037, 6.8, 11.775], [1.571, 1.622, 10.583], [9.46, 7.758, 5.809], [0.192, 8.861, 11.979], [7.792, 2.586, 6.436], [8.871, 6.288, 5.589], [5.725, 3.329, 11.109], [8.966, 0.309, 13.683], [0.971, 6.46, 12.752], [8.246, 1.367, 5.446], [4.986, 10.242, 12.091], [8.867, 2.793, 7.647], [2.185, 2.374, 11.826], [2.251, 5.004, 8.52], [7.91, 5.144, 7.97], [1.351, 4.874, 12.6], [3.472, 9.816, 8.001], [10.439, 9.356, 9.477], [1.716, 2.333, 17.281], [8.244, 0.556, 17.972], [1.354, 9.439, 23.584], [3.494, 6.037, 16.441], [6.666, 5.924, 16.105], [3.256, 3.783, 17.606], [5.932, 4.498, 18.51], [6.597, 5.94, 23.586], [5.808, 7.344, 18.357], [0.171, 2.59, 15.813], [1.669, 7.688, 21.767], [9.412, 9.444, 23.534], [9.408, 5.948, 23.541], [0.562, 0.98, 18.269], [8.566, 2.43, 19.867], [5.449, 0.691, 23.155], [4.199, 4.198, 21.574], [8.041, 5.944, 22.064], [5.444, 9.468, 19.742], [4.174, 7.903, 19.409], [4.199, 0.691, 21.569], [6.924, 4.193, 21.771], [7.283, 5.915, 18.029], [6.923, 0.692, 21.77], [3.318, 5.942, 19.7], [4.155, 5.951, 23.532], [8.269, 5.958, 19.907], [0.749, 7.706, 17.72], [5.453, 4.192, 23.158], [4.299, 0.751, 19.435], [6.923, 7.692, 21.773], [4.238, 3.988, 19.428], [1.672, 0.691, 21.767], [9.451, 0.692, 21.58], [9.411, 2.442, 23.535], [6.598, 9.442, 23.586], [1.669, 4.195, 21.761], [2.787, 9.44, 22.05], [4.156, 9.443, 23.524], [9.55, 0.533, 19.481], [1.703, 9.611, 17.966], [0.206, 0.69, 23.162], [9.45, 4.195, 21.582], [5.448, 7.692, 23.159], [0.729, 3.75, 18.4], [0.207, 4.191, 23.162], [0.277, 9.398, 19.546], [0.204, 7.689, 23.165], [2.918, 9.509, 19.893], [1.353, 5.937, 23.585], [8.259, 9.398, 19.946], [1.354, 2.444, 23.578], [0.306, 5.971, 19.636], [3.004, 2.408, 19.949], [7.038, 2.467, 18.25], [2.789, 5.942, 22.053], [8.039, 9.442, 22.063], [4.156, 2.443, 23.523], [9.66, 4.295, 19.493], [6.597, 2.442, 23.582], [5.792, 0.729, 18.022], [3.092, 0.784, 17.765], [8.041, 2.442, 22.061], [9.771, 7.677, 19.381], [2.788, 2.444, 22.048], [1.301, 4.948, 15.719], [8.432, 4.205, 17.929], [9.451, 7.689, 21.58], [6.786, 2.612, 16.313], [3.398, 4.362, 15.355], [6.852, 9.431, 18.308], [4.198, 7.691, 21.571], [4.19, 0.895, 12.86], [9.03, 9.469, 15.792], [4.144, 3.041, 12.459], [1.024, 1.055, 13.868], [1.774, 5.714, 17.959], [7.149, 4.202, 14.934], [5.548, 2.413, 19.723], [1.844, 7.649, 15.027], [6.379, 9.202, 16.34], [7.732, 2.093, 12.317], [1.301, 9.94, 16.026], [9.16, 4.775, 15.198], [3.442, 8.421, 17.587], [5.024, 3.662, 14.373], [4.962, 0.914, 15.603], [8.377, 7.761, 17.898], [2.756, 2.452, 15.445], [5.133, 7.416, 16.08]]}, "notes_on_the_results": {"known_limit": "Where our DFT code holds a lanthanide's 4f shell in the core, it uses pslibrary's PAW files with an added f projector. That projector was set by agreement with VASP, so a repeat in VASP isn't wholly independent. "}, "run_times": ["melt and quench of 2 cells with the learned potential PET-MAD, 64 runs (162 atoms): 2,044 to 5,319 s each on 4 vCPUs (AMD EPYC, Intel Xeon).", "r²SCAN relaxation in our DFT code, 128 runs (162 atoms): 120 to 1,355 s each on 16 vCPUs (AMD EPYC, Intel Xeon).", "HSE06 single point in our DFT code, 4 runs (162 atoms): 487 to 841 s each on 16 vCPUs (AMD EPYC)."]}